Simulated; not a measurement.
{"formula": "Sr4N2IBr", "space_group": "R-3m", "property": "effective masses", "method": {"name": "r²SCAN+rVV10 without spin–orbit coupling or phonons, as the bare bands' conductivity masses, averaged over each edge's carriers at 300 K", "program": "The DFT code and BoltzTraP2 26.3.1", "known_error": "We have no test on bands as narrow as its holes', whose masses depend strongly on the functional, and whose real carriers often hop as small polarons, while in our tests the electrons' masses of 12 semiconductors were 8% off HSE06's."}, "notes": ["A carrier's mass is the harmonic mean over directions.", "The distance to the next band is the least at one k-point, among the states within 0.1 eV of the edge.", "Values are capped at 50 mₑ. A heavier mass is only rough, and the interpolation's noise can make it far too light.", "Coordinates of k are in the reciprocal axes of the conventional cell.", "The remaining notes are on the crystal's structure and ground state.", "The gap in r²SCAN+rVV10 is typically 20 to 30% too narrow, by our tests."], "values": {"electron_mass_mₑ": 0.52, "electron_masses_by_direction_mₑ": {"in the ab plane": 0.5, "along c": 0.57}, "electron_density_of_states_mass_mₑ": 1.2, "effective_density_of_conduction_states_at_300_K_per_cm3": 3.5e+19, "conduction_bottom_at": "zone-boundary point k = (0, 0.5, 1)", "distance_to_the_next_conduction_band_eV": 0.43, "hole_mass_mₑ": 13, "hole_masses_by_direction_mₑ": {"in the ab plane": 8.9, "along c": "over 50"}, "hole_density_of_states_mass_mₑ": 25, "effective_density_of_valence_states_at_300_K_per_cm3": 3.1e+21, "valence_top_at": "zone-boundary point k = (0, 0.5, 1)", "distance_to_the_next_valence_band_eV": 0.0}, "structure": {"cell": {"a": 3.955, "c": 44.92}, "sites": [["Sr", "6c", 0, 0, 0.1156], ["Sr", "6c", 0, 0, 0.3901], ["N", "6c", 0, 0, 0.2471], ["I", "3a", 0, 0, 0], ["Br", "3b", 0, 0, 0.5]], "relaxed_in": "r²SCAN+rVV10", "starting_structure": "a calculated one from the Materials Project"}, "ground_state": {"method": "r²SCAN+rVV10", "program": "dft", "energy_above_hull_meV_per_atom": 2, "magnetic_order": "none"}, "notes_on_the_results": {"notes": ["Holes, whose edge lies at the zone-boundary point k = (0, 0.5, 1): 8.93 mₑ in the ab plane and 69 along c, with a harmonic mean of 12.6. Their density-of-states mass, with all bands and valleys, is 24.8 mₑ. At the edge's own wavevector, the next band lies 0.02 eV lower. Among the states within 0.1 eV of the edge, that vertical distance falls to zero."]}, "run_times": {"this_property": ["r²SCAN+rVV10 single point with band energies (8 atoms, 64 k-points, bands at 33 k-points): 14 s on 4 vCPUs (Intel Xeon).", "r²SCAN+rVV10 single point with band energies, 5 runs (8 atoms, 64 k-points): from 4 s (bands at 132 k-points) to 22 s (bands at 320 k-points) on 16 vCPUs, summing to 54 s.", "BoltzTraP2, band interpolation and Boltzmann transport (8 atoms, 8 bands, 581 irreducible k-points): 22 s on 4 vCPUs (AMD EPYC).", "Together these used 17 vCPU-minutes."]}}